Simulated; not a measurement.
{"formula": "TaRhGe", "space_group": "F-43m", "property": "Bader charges", "method": {"name": "r²SCAN, with Bader's analysis of the density", "program": "our DFT code", "known_error": "In our tests on over 100 crystals, our DFT code's and VASP's mean charges of an element differed by 0.01 e in the median, and by about 0.3 e at most, in perchlorates, where our DFT code's match a calculation with all the electrons."}, "notes": ["A Bader charge is not an oxidation state: in a salt it's usually smaller, and in an alloy it also counts how the atoms share the space.", "Our own script averages the atoms' charges, and gives any maximum of the density on a bond between two like atoms of a non-metal or metalloid to those atoms.", "The values leave out spin–orbit coupling.", "The remaining notes are on the crystal's structure and ground state.", "In an intermetallic compound, boride, carbide or silicide of a transition metal, the gap in r²SCAN can be too wide as well as too narrow."], "values": {"mean_charges_e": {"Ta": 1.52, "Rh": -1.31, "Ge": -0.21}, "mean_basin_volumes_Å3": {"Ta": 14.8, "Rh": 19.7, "Ge": 17.8}}, "structure": {"cell": {"a": 5.935}, "sites": [["Ta", "4a", 0, 0, 0], ["Rh", "4c", 0.25, 0.25, 0.25], ["Ge", "4b", 0.5, 0.5, 0.5]], "relaxed_in": "r²SCAN", "starting_structure": "a calculated one from the Alexandria database"}, "ground_state": {"method": "r²SCAN", "program": "our DFT code", "energy_above_hull_meV_per_atom": 0, "magnetic_order": "none"}, "run_times": {"this_property": ["Our DFT code, r²SCAN single point with Bader charges (3 atoms, 9×9×9 k-mesh): 7 s on 4 vCPUs (AMD EPYC)."]}}